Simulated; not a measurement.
{"formula": "LaInTeO6", "space_group": "P-31c", "property": "shifts of the vibrations at Γ with pressure", "method": {"name": "harmonic modes at Γ, from force constants by perturbation theory in r²SCAN, in cells with 2% less and more volume, with the shape and atoms relaxed", "program": "The DFT code, with our own scripts for the modes and their slopes", "known_error": "In our tests on 14 insulators without moments, half of 62 measured slopes, all under 10 cm⁻¹ per GPa, were met within 0.4, and nine in ten within 1.1."}, "notes": ["A Grüneisen parameter is −d ln ν/d ln V, and a slope is that times the frequency over the bulk modulus, both at zero pressure and 0 K.", "In our tests, two codes' Grüneisen parameters differed by up to 0.15 for lines above 170 cm⁻¹, and mostly by up to 0.4 for those from 90 to 150, and none under 90 was compared. For a line near 90 cm⁻¹ that pressure softens fast, they were −5.9 and −4.4.", "Polar modes are taken at their transverse frequencies.", "The values leave out spin–orbit coupling.", "The remaining notes are on the crystal's structure and ground state.", "The gap in r²SCAN is typically 20 to 30% too narrow, by our tests."], "values": {"highest_mode_slope_cm-1_per_GPa": 5.4, "highest_mode_gruneisen_parameter": 0.97, "least_gruneisen_parameter_of_modes_from_50_cm-1": -3.6, "modes": [{"frequency_cm-1": 82, "symmetry": "Eg", "allowed_in": "Raman", "gruneisen_parameter": 2.6, "slope_cm-1_per_GPa": 1.7, "kinetic_energy_and_motion": "In 38%, Te 35%, O 27%"}, {"frequency_cm-1": 99, "symmetry": "Eu", "allowed_in": "infrared", "gruneisen_parameter": 2.6, "slope_cm-1_per_GPa": 2.0, "kinetic_energy_and_motion": "La 98%"}, {"frequency_cm-1": 104, "symmetry": "A2u", "allowed_in": "infrared", "gruneisen_parameter": -3.6, "slope_cm-1_per_GPa": -3.0, "kinetic_energy_and_motion": "O 36%, Te 27%, In 19%"}, {"frequency_cm-1": 105, "symmetry": "A2g", "allowed_in": "neither Raman nor infrared", "gruneisen_parameter": 0.6, "slope_cm-1_per_GPa": 0.5, "kinetic_energy_and_motion": "In 85%"}, {"frequency_cm-1": 124, "symmetry": "Eu", "allowed_in": "infrared", "gruneisen_parameter": 2.9, "slope_cm-1_per_GPa": 2.9, "kinetic_energy_and_motion": "La 69%"}, {"frequency_cm-1": 125, "symmetry": "A2g", "allowed_in": "neither Raman nor infrared", "gruneisen_parameter": -0.6, "slope_cm-1_per_GPa": -0.6, "kinetic_energy_and_motion": "Te 64%, O 29%"}, {"frequency_cm-1": 133, "symmetry": "A2u", "allowed_in": "infrared", "gruneisen_parameter": 0.6, "slope_cm-1_per_GPa": 0.7, "kinetic_energy_and_motion": "In 48%, La 42%"}, {"frequency_cm-1": 171, "symmetry": "Eu", "allowed_in": "infrared", "gruneisen_parameter": -1.2, "slope_cm-1_per_GPa": -1.6, "kinetic_energy_and_motion": "O 86%"}, {"frequency_cm-1": 175, "symmetry": "A1u", "allowed_in": "neither Raman nor infrared", "gruneisen_parameter": 0.54, "slope_cm-1_per_GPa": 0.8, "kinetic_energy_and_motion": "La 98%"}, {"frequency_cm-1": 200, "symmetry": "Eg", "allowed_in": "Raman", "gruneisen_parameter": -0.02, "slope_cm-1_per_GPa": 0.0, "kinetic_energy_and_motion": "O 78%, In 16%"}, {"frequency_cm-1": 255, "symmetry": "Eu", "allowed_in": "infrared", "gruneisen_parameter": 0.76, "slope_cm-1_per_GPa": 1.5, "kinetic_energy_and_motion": "In 47%, O 41%"}, {"frequency_cm-1": 265, "symmetry": "A2u", "allowed_in": "infrared", "gruneisen_parameter": 1.83, "slope_cm-1_per_GPa": 3.8, "kinetic_energy_and_motion": "O 71%, Te 17%"}, {"frequency_cm-1": 267, "symmetry": "Eg", "allowed_in": "Raman", "gruneisen_parameter": 0.99, "slope_cm-1_per_GPa": 2.1, "kinetic_energy_and_motion": "O 46%, In 41%"}, {"frequency_cm-1": 296, "symmetry": "A2g", "allowed_in": "neither Raman nor infrared", "gruneisen_parameter": 1.17, "slope_cm-1_per_GPa": 2.7, "kinetic_energy_and_motion": "O 82%, Te 18%"}, {"frequency_cm-1": 306, "symmetry": "A1u", "allowed_in": "neither Raman nor infrared", "gruneisen_parameter": -0.11, "slope_cm-1_per_GPa": -0.3, "kinetic_energy_and_motion": "O 100%"}, {"frequency_cm-1": 314, "symmetry": "Eu", "allowed_in": "infrared", "gruneisen_parameter": 0.4, "slope_cm-1_per_GPa": 1.0, "kinetic_energy_and_motion": "O 67%, Te 27%"}, {"frequency_cm-1": 323, "symmetry": "Eg", "allowed_in": "Raman", "gruneisen_parameter": 0.46, "slope_cm-1_per_GPa": 1.2, "kinetic_energy_and_motion": "O 73%, Te 25%"}, {"frequency_cm-1": 337, "symmetry": "A1g", "allowed_in": "Raman", "gruneisen_parameter": 0.31, "slope_cm-1_per_GPa": 0.8, "kinetic_energy_and_motion": "O 100%"}, {"frequency_cm-1": 396, "symmetry": "Eu", "allowed_in": "infrared", "gruneisen_parameter": 1.09, "slope_cm-1_per_GPa": 3.4, "kinetic_energy_and_motion": "O 89%"}, {"frequency_cm-1": 407, "symmetry": "Eg", "allowed_in": "Raman", "gruneisen_parameter": 1.11, "slope_cm-1_per_GPa": 3.5, "kinetic_energy_and_motion": "O 92%"}, {"frequency_cm-1": 451, "symmetry": "A2u", "allowed_in": "infrared", "gruneisen_parameter": 0.81, "slope_cm-1_per_GPa": 2.9, "kinetic_energy_and_motion": "O 76%, Te 16%"}, {"frequency_cm-1": 491, "symmetry": "Eu", "allowed_in": "infrared", "gruneisen_parameter": 1.04, "slope_cm-1_per_GPa": 4.0, "kinetic_energy_and_motion": "O 89%"}, {"frequency_cm-1": 500, "symmetry": "Eg", "allowed_in": "Raman", "gruneisen_parameter": 1.02, "slope_cm-1_per_GPa": 4.0, "kinetic_energy_and_motion": "O 90%"}, {"frequency_cm-1": 513, "symmetry": "A2g", "allowed_in": "neither Raman nor infrared", "gruneisen_parameter": 0.91, "slope_cm-1_per_GPa": 3.7, "kinetic_energy_and_motion": "O 93%"}, {"frequency_cm-1": 547, "symmetry": "Eu", "allowed_in": "infrared", "gruneisen_parameter": 1.11, "slope_cm-1_per_GPa": 4.8, "kinetic_energy_and_motion": "O 100%; stretches Te–O"}, {"frequency_cm-1": 561, "symmetry": "A1g", "allowed_in": "Raman", "gruneisen_parameter": 0.97, "slope_cm-1_per_GPa": 4.3, "kinetic_energy_and_motion": "O 100%"}, {"frequency_cm-1": 564, "symmetry": "Eg", "allowed_in": "Raman", "gruneisen_parameter": 1.15, "slope_cm-1_per_GPa": 5.1, "kinetic_energy_and_motion": "O 100%; stretches Te–O"}, {"frequency_cm-1": 565, "symmetry": "A1u", "allowed_in": "neither Raman nor infrared", "gruneisen_parameter": 0.97, "slope_cm-1_per_GPa": 4.3, "kinetic_energy_and_motion": "O 99%"}, {"frequency_cm-1": 601, "symmetry": "A2u", "allowed_in": "infrared", "gruneisen_parameter": 1.1, "slope_cm-1_per_GPa": 5.2, "kinetic_energy_and_motion": "O 90%; stretches Te–O"}, {"frequency_cm-1": 621, "symmetry": "Eu", "allowed_in": "infrared", "gruneisen_parameter": 1.15, "slope_cm-1_per_GPa": 5.6, "kinetic_energy_and_motion": "O 95%; stretches Te–O"}, {"frequency_cm-1": 631, "symmetry": "Eg", "allowed_in": "Raman", "gruneisen_parameter": 1.17, "slope_cm-1_per_GPa": 5.8, "kinetic_energy_and_motion": "O 94%; stretches Te–O"}, {"frequency_cm-1": 698, "symmetry": "A1u", "allowed_in": "neither Raman nor infrared", "gruneisen_parameter": 0.95, "slope_cm-1_per_GPa": 5.2, "kinetic_energy_and_motion": "O 99%; stretches Te–O"}, {"frequency_cm-1": 700, "symmetry": "A1g", "allowed_in": "Raman", "gruneisen_parameter": 0.97, "slope_cm-1_per_GPa": 5.3, "kinetic_energy_and_motion": "O 100%; stretches Te–O"}, {"frequency_cm-1": 709, "symmetry": "A2g", "allowed_in": "neither Raman nor infrared", "gruneisen_parameter": 0.97, "slope_cm-1_per_GPa": 5.4, "kinetic_energy_and_motion": "O 84%; stretches Te–O"}], "bulk_modulus_GPa": 127, "percent_change_of_axes_for_1_percent_of_volume": {"a": 0.2, "c": 0.61}}, "structure": {"cell": {"a": 5.41, "c": 10.24}, "sites": [["La", "2b", 0, 0, 0], ["In", "2c", "1/3", "2/3", 0.25], ["Te", "2d", "2/3", "1/3", 0.25], ["O", "12i", 0.0322, 0.381, 0.6424]], "relaxed_in": "r²SCAN", "starting_structure": "a calculated one from the Alexandria database"}, "ground_state": {"method": "r²SCAN", "program": "dft", "energy_above_hull_meV_per_atom": 11, "magnetic_order": "none"}, "notes_on_the_results": {"notes": ["A separate calculation of its harmonic spectrum, by frozen waves, found no imaginary mode at its own wavevectors."]}, "run_times": {"this_property": ["r²SCAN relaxation in a fixed cell, 5 runs (18 atoms, 196 k-points): from 8 s (2 steps) to 15 s (4 steps) on 16 vCPUs (AMD EPYC), summing to 60 s.", "r²SCAN DFPT Γ-point phonons with their ground state, 3 runs (18 atoms, 48 k-points): 15 to 46 s each on 16 vCPUs, summing to 95 s.", "Together these used 41 vCPU-minutes."]}}